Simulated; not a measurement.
{"formula": "MnSn2Cl6", "space_group": "P4_2/mnm", "property": "Mössbauer parameters", "of": {"nucleus": "119Sn"}, "method": {"name": "r²SCAN+rVV10", "program": "dft", "known_error": "In our tests its isomer shifts missed 27 measured ones by 0.12 mm/s on average, and its splittings were typically a quarter off, and too large for tin(II)."}, "notes": ["The parameters are for atoms at rest. Velocities are for the γ ray of 23.87 keV. They are calculated without the U, on the structure and in the magnetic order that r²SCAN+U+rVV10 gave. The splitting has the sign of eQVzz, for the excited level's tabulated quadrupole moment Q of −132 mb (Stone, IAEA, INDC(NDS)-0833, 2021).", "The hyperfine field rests on the calculated magnetic order, leaves out its orbital and dipolar parts, and isn't given as a value. At Sb in Pd₂MnSb it was 15% too large (Phys. Rev. C 13, OSTI 7362589).", "The isomer shift is against CaSnO₃ or SnO₂, from the density at the nucleus by a straight line that is fitted to the measured shifts of 27 sites. How well it ranks similar crystals hasn't been tested.", "Spin–orbit coupling is left out, which can move the gradients at and beside Sn. In our tests it moved some heavy elements' by next to nothing, and Bi's in Bi₂Se₃ by over half.", "The gradients are those of the magnetic state, whose order, uneven filling of the orbitals or slight distortion can give a site a gradient or an asymmetry that the structure's symmetry forbids.", "The remaining notes are on the crystal's structure and ground state.", "In our tests on five chlorides and bromides, the gap in r²SCAN with a U was up to 1.5 eV too narrow.", "r²SCAN+U+rVV10 can choose the wrong magnetic order, or give one to a crystal that really has none."], "structure": {"cell": {"a": 6.416, "c": 12.293}, "sites": [["Mn", "2a", 0, 0, 0], ["Sn", "4e", 0, 0, 0.3337], ["Cl", "4f", 0.2804, 0.2804, 0], ["Cl", "8j", 0.3105, 0.3105, 0.3473]], "relaxed_in": "r²SCAN+U+rVV10 (U = 1.7 eV on Mn)", "starting_structure": "a calculated one from the Alexandria database"}, "values": {"sites": {"Sn": {"isomer_shift_mm_per_s": 4.38, "quadrupole_splitting_mm_per_s": 0.19, "Vzz_1e21_V_per_m2": -2.27, "asymmetry": 0.48, "Vzz_axis": "along c", "contact_hyperfine_field_T": null}}}, "ground_state": {"method": "r²SCAN+U+rVV10", "program": "dft", "energy_above_hull_meV_per_atom": 69, "magnetic_order": "antiferromagnetic"}, "notes_on_the_results": {"notes": ["At Sn the calculation gives a contact hyperfine field of size 2.1 T.", "By Löwdin's projections, Sn's valence shell holds 1.96 s and 1.29 p electrons, of which the p orbital along the axis of Vzz holds 0.45 electrons, and the two across it 0.42 each on average. These counts move charge from anions to cations, so they compare only between sites with like neighbours, and to about 0.03 electron. In our tests an imbalance of under 0.2 electron followed the gradient poorly. In a few test crystals an s electron was worth about +3.6 mm/s of shift, and a p electron −0.4."]}, "run_times": {"this_property": ["r²SCAN+rVV10 single point, 2 runs (36 atoms, spin-polarised): 14 s (12 k-points) and 63 s (54 k-points) on 16 vCPUs (Intel Xeon).", "r²SCAN+rVV10 single point with electric field gradients (36 atoms, 54 k-points, spin-polarised): 1.9 min on 16 vCPUs (Intel Xeon).", "r²SCAN+rVV10 single point (36 atoms, 54 k-points, spin-polarised): 2.2 min on 16 vCPUs (Intel Xeon).", "Together these used 86 vCPU-minutes."]}}